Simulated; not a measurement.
{"film": "amorphous In–Ga–Zn oxide (In:Ga:Zn = 3:1:2)", "defect": "one H in an oxygen vacancy", "method": "Plane-wave PAW DFT in VASP 6.6.1, with the potentials In_d, Ga_d_GW, Zn, O and H, at 450 eV, in a periodic amorphous cell of about 72 metal atoms, made self-consistent at the one k-point (¼, ¼, ¼). Each run begins with a rough one in PBEsol, which in a charged cell gives a BRMIX warning, as it starts from neutral atoms. Every run is a single point at a structure that r²SCAN relaxed in our DFT code, in a cell that a learned potential had quenched. A defect's structure is a minimum from a search about one site. It needn't be the lowest there, nor its charge the stable one. The cell has one defect for about 100 O, and a uniform background cancels any charge. Its O are matched to the perfect film's by the least movement, which also names any vacant site, and a distance from the defect is from the nearest of that site and its H. r²SCAN and LAK are meta-GGAs, and HSE06 is a screened hybrid. A quadrupole coupling, as NMR sees it, is C_Q = eQV_zz/h, where V_zz is the largest principal value in size of the electric field gradient at the nucleus, with the atoms at rest and no spin. η is that tensor's asymmetry, from 0 to 1, and near 1 the sign of C_Q means little. Q is 2.85783 for ²H, −25.58 for ¹⁷O, 772 for ¹¹⁵In, 107 for ⁷¹Ga and 122 for ⁶⁷Zn, in mb (Pyykkö, Mol. Phys. 116, 1328, 2018), the last good to 8%. The cores are frozen, so their polarisation is left out. The atoms described are any H, any hydroxyl's O, the nearest metal to any H on metal and, where electrons are trapped, the nearby metal or pair of metals whose spheres gain most s electrons in r²SCAN. Beside an H, those must also match the metals that hold the electrons in our DFT code. If that leaves no O or no metal, the most changed one is added, which is that within 4 Å whose 1s level the defect moves most, up or down. In, Ga and Zn count as bonded to O within 2.65, 2.35 and 2.5 Å, and to H within 2.45, 2.2 and 2.25, and H to O within 1.3.", "film's_making": "The film is modelled by 7 cubic, periodic and stoichiometric cells of 168 atoms, with no surface and no hydrogen of their own. A learned potential cooled each from a melt, at 10 K/ps from 1,900 to 700 K, at no pressure. 1 more of this film's cells was dropped for beginning to crystallise. r²SCAN relaxed the cells to zero pressure, though a cube keeps a shear stress of about 1 GPa, and aged them: it put a vacancy (neutral, and +2) or a proton at each O, or a hydride beside each metal atom, relaxed, undid that and relaxed again, and kept any form that was over 0.04 eV lower with no O–O or metal–metal bond. A wider search can still find lower ones. A sputtered or ALD film isn't made so, and its structure may differ.", "known_errors": "Against PySCF's r²SCAN with all electrons in 11 small molecules, the gradients at In, Ga and Zn were on average 10 to 12% too small with the usual potentials, and 2 to 4% with semicore ones, which free the next s and p shells. With either they were about 4% too small at O, and 3% too large at H. In four cells of amorphous InGaZnO₄, semicore potentials raised In's by 10%, Ga's by 9% and Zn's by 4%. No value here is corrected for that. In five defects' cells with the usual potentials, a cutoff of 600 eV or four k-points moved an element's in r²SCAN by under 1% on average. No larger cell was tried, and no second code has repeated a film.", "lab_check": "Against seven measured couplings of Zn, Ga and O in crystalline oxides and hydroxides, r²SCAN's median miss was 20%, which misses our bar of 15%, LAK's 20% and HSE06's 18%. r²SCAN's were 20 to 26% too small at three Ga, 43% at the one Zn, and up to 17% too large at three O. With semicore potentials, which we tried afterwards, its median miss was 18%. We found none at In or H, or in a film.", "series": "Quadrupole couplings: single H atoms in oxygen vacancies in amorphous In–Ga–Zn oxide (In:Ga:Zn = 3:1:2)", "cell": {"name": "cell 5, site 86", "atoms_with_no_defect": "In36 Ga12 Zn24 O96", "side_Å": 13.01, "film's_density_g/cm³": 6.19}, "charge": "−1", "hydrogen_is": "H on metal", "metals_about_the_vacant_site_in_the_perfect_film": "In4", "atoms_within_4_Å_of_the_defect_or_described_below,_by_their_numbers_in_this_cell,_xyz_in_Å": "the vacant site: 0.96 -0.08 0.85; H 167: 0.00 0.00 0.00; In 2: -0.87 1.38 0.86; In 10: 1.69 -0.42 -0.84; In 32: 0.99 -1.28 2.45; In 21: 2.85 0.89 1.61; O 122: -0.71 0.18 2.81; O 151: 0.91 2.28 1.94; O 110: -1.37 2.01 -1.11; O 94: 2.79 1.43 -0.48; O 166: 1.03 -2.30 -1.45; O 138: 1.15 0.16 -2.71; O 105: 0.12 -2.94 1.45; O 153: -2.94 0.33 1.18; In 11: -2.28 0.65 -2.42; O 114: -1.61 -1.29 -2.69; Ga 38: 1.10 -3.46 -0.04; O 119: 3.00 0.59 3.69; O 97: 2.86 -3.24 0.63; O 107: 3.66 -1.13 -1.44; O 83: 4.68 -0.28 0.93; In 29: 0.35 1.73 4.07; Ga 46: -2.53 -0.37 2.83; In 12: 0.39 -1.67 -3.43; O 98: -3.16 -2.34 -0.07; O 147: -2.11 2.96 1.53", "about_this_form": ["Its H is bonded as at charge +1, and metals nearby trap the two further electrons. Except in Ga-rich films with no In, such forms nearly always lie over their site's form at +1 in HSE06, even with the Fermi level at the conduction edge."], "nuclei": [{"nucleus": "²H of atom 167", "is": "an H on metal", "neighbours_(and_how_many_O_each_metal_has)": "In at 1.85 Å (5 O), In at 1.93 Å (4 O); nearest O at 2.67 and 2.91 Å", "C_Q_MHz": {"r²SCAN": 0.064, "LAK": 0.066, "HSE06": 0.066}, "η": {"r²SCAN": 0.13, "LAK": 0.12, "HSE06": 0.14}}, {"nucleus": "¹⁷O of atom 119", "is": "the most changed O within 4 Å", "neighbours_(and_how_many_O_each_metal_has)": "Ga at 1.86 Å (4 O), In at 2.11 Å (5 O), In at 2.22 Å (5 O)", "from_the_defect_Å": 3.56, "in_the_perfect_film": "Ga at 1.90 Å (4 O), In at 2.13 Å (6 O), In at 2.22 Å (5 O)", "moved_from_there_Å": 0.93, "in_the_perfect_film_in_r²SCAN": {"C_Q_MHz": -3.31, "η": 0.92}, "C_Q_MHz": {"r²SCAN": -3.08, "LAK": -2.96, "HSE06": -3.21}, "η": {"r²SCAN": 0.73, "LAK": 0.69, "HSE06": 0.72}}, {"nucleus": "¹¹⁵In of atom 2", "is": "the nearest metal to an H on metal", "neighbours": "O at 2.11, 2.13, 2.27, 2.30 and 2.34 Å; H at 1.85 Å; nearest metal Zn at 3.05 Å", "from_the_defect_Å": 1.85, "in_the_perfect_film": "O at 2.10, 2.13, 2.20, 2.24, 2.30 and 2.31 Å; nearest metal Ga at 3.06 Å", "moved_from_there_Å": 0.23, "in_the_perfect_film_in_r²SCAN": {"C_Q_MHz": 210, "η": 0.28}, "C_Q_MHz": {"r²SCAN": 261, "LAK": 259, "HSE06": 272}, "η": {"r²SCAN": 0.69, "LAK": 0.7, "HSE06": 0.66}}, {"nucleus": "¹¹⁵In of atom 32", "is": "a metal with a share of the trapped electrons", "neighbours": "O at 2.10, 2.13 and 2.27 Å; nearest metal In at 2.98 Å", "from_the_defect_Å": 2.0, "in_the_perfect_film": "O at 2.07, 2.09, 2.16, 2.22 and 2.23 Å; nearest metal Ga at 3.32 Å", "moved_from_there_Å": 0.23, "s_electrons_gained_in_r²SCAN": 0.18, "in_the_perfect_film_in_r²SCAN": {"C_Q_MHz": 324, "η": 0.39}, "C_Q_MHz": {"r²SCAN": -260, "LAK": -277, "HSE06": -280}, "η": {"r²SCAN": 0.98, "LAK": 0.91, "HSE06": 0.95}}, {"nucleus": "¹¹⁵In of atom 21", "is": "a metal with a share of the trapped electrons", "neighbours": "O at 2.11, 2.15, 2.16, 2.28 and 2.41 Å; nearest metal In at 2.98 Å", "from_the_defect_Å": 2.26, "in_the_perfect_film": "O at 2.11, 2.13, 2.14, 2.23, 2.28 and 2.35 Å; nearest metal Zn at 3.05 Å", "moved_from_there_Å": 0.33, "s_electrons_gained_in_r²SCAN": 0.06, "in_the_perfect_film_in_r²SCAN": {"C_Q_MHz": 184, "η": 0.21}, "C_Q_MHz": {"r²SCAN": 262, "LAK": 266, "HSE06": 275}, "η": {"r²SCAN": 0.29, "LAK": 0.21, "HSE06": 0.28}}], "other_atoms_within_4_Å": {"columns": "the atom (and its neighbours), its distance from the defect in Å, C_Q in MHz in the perfect film in r²SCAN, the same here in r²SCAN, LAK and HSE06, and η here in r²SCAN", "rows": ["In 10 (4 O and 1 H, was 5 O) 1.87 145 -89 -87 -101 0.11", "O 122 (In3Ga) 2.59 -2.61 -2.48 -2.34 -2.55 0.67", "O 151 (In4) 2.60 -2.99 -1.84 1.73 -1.95 0.96", "O 110 (In2Zn) 2.67 5.47 5.58 5.20 5.80 0.32", "O 94 (In2Zn2) 2.72 -1.68 -3.04 -2.82 -3.11 0.09", "O 166 (In2Ga) 2.91 4.75 5.36 4.94 5.62 0.38", "O 138 (In2Ga) 2.95 5.19 4.86 4.45 5.11 0.48", "O 105 (In2Ga) 3.04 4.62 4.32 3.92 4.61 0.31", "O 153 (In2GaZn) 3.18 2.96 -2.72 -2.59 -2.79 0.81", "In 11 (5 O) 3.38 -139 -150 -149 -160 0.66", "O 114 (In3) 3.39 5.62 5.88 5.41 6.18 0.47", "Ga 38 (4 O) 3.50 -13.5 11.8 11.9 12.0 0.78", "O 97 (InGaZn) 3.70 3.46 3.82 3.60 4.01 0.71", "O 107 (In2Zn2) 3.70 2.17 2.10 1.95 2.23 0.66", "O 83 (In3Zn) 3.74 -1.30 -1.51 -1.39 -1.69 0.36", "In 29 (5 O) 3.74 122 111 109 115 0.82", "Ga 46 (4 O) 3.81 16.0 14.2 14.2 14.7 0.82", "In 12 (6 O) 3.83 123 119 121 125 0.94", "O 98 (In3) 3.93 5.49 5.34 4.83 5.66 0.45", "O 147 (InGaZn2) 3.94 2.71 -2.45 -2.28 -2.65 0.10"]}, "run_times": ["r²SCAN ground state, with core levels and field gradients, in VASP, 2 runs (168 atoms): 627 to 709 s each on 16 vCPUs (AMD EPYC, Intel Xeon).", "LAK ground state, with core levels and field gradients, in VASP (168 atoms): 728 s on 16 vCPUs (AMD EPYC).", "HSE06 ground state, with core levels and field gradients, in VASP (168 atoms): 4,543 s on 16 vCPUs (AMD EPYC)."]}